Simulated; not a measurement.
{"formula": "Cs2Mn(SO4)F3", "space_group": "P2_1/c", "property": "orbital make-up of the electronic states", "method": {"name": "r²SCAN+U (U = 1.7 eV on Mn), with Löwdin's projections of the states", "program": "our DFT code", "known_error": "In our tests on eleven compounds of Cr to Ni, VASP's U, which acts on other orbitals than our DFT code's, gave the d states 1 to 9 points more of the valence edge, in one made the lowest empty state another band's, and moved the d states' centre up by up to 0.4 eV and the anion's p down by up to 0.6 in the five where those were compared, while another choice of orbitals often changes a share by 10 to 60% of itself."}, "notes": ["Our DFT code projects the states on free atoms' orbitals, made orthogonal by Löwdin's method, and our own script averages over energy, so counts and shares are approximate.", "A shell's centre is the mean energy of the middle 80% of its filled states, over all its element's atoms, and its marks are the means around their 10% and 90% points. Its count includes its share of the bonds, so a formally empty shell has one too.", "What a shell has below the lowest energy that is counted, as in the 2s bands of N, O and F, is left out, so its count can be short.", "Energies are from the valence-band top, and states are counted down to −12 eV, or −17 for Cs 5p. A shell may have gaps between its marks, so its centre is a mean and needn't be a level. Weight in a distant band can pull a mark far out, and the centre too.", "The U lowers the filled states of the shell that it acts on and raises the empty ones, so these figures depend on its size.", "The shares of the highest filled and the lowest empty state are means over any states that are degenerate with them. Those within 0.3 eV can differ, since a flatter band nearby can outweigh that state.", "The rest of the states lies in shells that aren't named, such as most elements' outer s, or in no orbital, as between the atoms. Most metals' empty p shells aren't projected on, so their neighbours' counts and shares take in part of that weight.", "The empty d shell of Cs isn't projected on, so the other atoms' shares take in part of that weight.", "These states are calculated without spin–orbit coupling, which would split Cs 5p.", "The remaining notes are on the crystal's structure and ground state.", "In our tests on oxides, the gap in r²SCAN with a U missed measured ones by 0.5 eV on average, and was about as often too wide as too narrow.", "r²SCAN+U can choose the wrong magnetic order, or give one to a crystal that really has none."], "caution": "The crystal's structure or ground state is in some doubt; see the notes after the results.", "structure": {"cell": {"a": 7.427, "b": 11.654, "c": 9.235, "beta": 92.79}, "sites": [["Cs", "4e", 0.2061, 0.1859, 0.3282], ["Cs", "4e", 0.286, 0.6879, 0.8208], ["Mn", "2a", 0, 0, 0], ["Mn", "2b", 0.5, 0, 0], ["S", "4e", 0.2519, 0.0023, 0.7066], ["O", "4e", 0.1048, 0.0492, 0.7936], ["O", "4e", 0.1856, 0.5924, 0.1149], ["O", "4e", 0.3303, 0.0954, 0.6244], ["O", "4e", 0.3965, 0.5491, 0.3102], ["F", "4e", 0.0254, 0.6529, 0.4627], ["F", "4e", 0.2378, 0.0042, 0.0906], ["F", "4e", 0.482, 0.1519, 0.9517]], "relaxed_in": "r²SCAN+U (U = 1.7 eV on Mn)", "starting_structure": "a measured one from the Crystallography Open Database"}, "values": {"filled_shells": {"Cs 5p": {"electrons_per_atom": 6.0, "centre_eV": -6.31, "lower_mark_eV": -6.8, "upper_mark_eV": -5.0}, "Mn 3d": {"electrons_per_atom": 4.8, "centre_eV": -3.57, "lower_mark_eV": -5.8, "upper_mark_eV": -1.0}, "S 3p": {"electrons_per_atom": 1.2, "centre_eV": -6.4, "lower_mark_eV": -7.5, "upper_mark_eV": -3.9}, "O 2p": {"electrons_per_atom": 4.9, "centre_eV": -3.19, "lower_mark_eV": -7.3, "upper_mark_eV": -0.8}, "F 2p": {"electrons_per_atom": 5.7, "centre_eV": -3.62, "lower_mark_eV": -5.5, "upper_mark_eV": -2.2}}, "shares_within_0.3_eV_of_the_valence_band_top_percent": {"O 2p": 48, "Mn 3d": 38, "F 2p": 11, "the rest": 3}, "shares_within_0.3_eV_of_the_conduction_band_bottom_percent": {"Mn 3d": 62, "F 2p": 24, "O 2p": 8, "the rest": 5}, "shares_of_the_highest_filled_state_percent": {"O 2p": 50, "Mn 3d": 36, "F 2p": 11, "the rest": 3}, "shares_of_the_lowest_empty_state_percent": {"Mn 3d": 62, "F 2p": 23, "O 2p": 9, "the rest": 6}}, "ground_state": {"method": "r²SCAN+U", "program": "our DFT code", "energy_above_hull_meV_per_atom": 0, "magnetic_order": "antiferromagnetic"}, "notes_on_the_results": {"notes": ["The highest energy at which Cs 5p holds most of the states is −5.96 eV, with no empty range between that and the next filled states.", "The remaining notes are on the crystal's structure and ground state.", "The electrons with a U may settle in several states, and this is the lowest that a search found in this cell."]}, "run_times": {"this_property": ["Our DFT code, r²SCAN+U single point with density of states (44 atoms, 36 k-points, 240-point k-mesh for the density of states, spin-polarised): 7.9 min on 16 vCPUs (AMD EPYC)."]}}